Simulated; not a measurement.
{"formula": "VCrInC", "space_group": "P-3m1", "property": "relaxed structure and formation energy", "method": {"name": "r²SCAN", "program": "dft", "known_error": "On magnetic metals in our tests, it missed measured formation enthalpies by 0.08 eV per atom and volumes by 2% on average. Its competing phases and elements may have used any of our builds. Put on one zero, their energies agreed within 0.13 meV per atom in nine of ten, but about one magnetic run in fifty ended in another state."}, "notes": ["A learned potential took the relaxation's first steps, and DFT finished it. No distortion of lower symmetry was looked for, except any that an order of spins or orbitals brings, so the crystal may be unstable against one.", "The hull is built from a list of measured and predicted phases of these elements, in the same method. Most of those were relaxed by a learned potential and then loosely by DFT, which in a few left the potential's cell as it was.", "In our tests the cohesive energies of 22 transition metals missed by 0.4 eV per atom on average, and a compound carries its elements' errors in proportion.", "The states at the Fermi level are averaged over about 0.1 eV.", "A label such as C1 counts that element's sites, in the structure's order.", "Our list of phases has no other structure of this formula, so none was compared.", "r²SCAN puts the magnetic metals Cr, Fe and Co too low in energy beside many of their compounds, so one that has been made can seem unstable, most of all where that element is among its competing phases. In our tests, the formation energies of CoSb, Co₂P, Zr₂Co, HfCo₂, FeGe, FeSi and Cr₃Si lay about 0.1 to 0.2 eV per atom above measured ones, but those of Pt's alloys with Cr or Fe (CrPt₃, FePt, FePt₃ and Fe₃Pt) lay about as far below.", "r²SCAN can give a metal moments that are too large, or that the real one lacks, and can choose the wrong order."], "values": {"formation_energy_eV_per_atom": -0.232, "energy_above_hull_meV_per_atom": 71, "cohesive_energy_eV_per_atom": 4.78, "band_gap_eV": 0.0, "states_at_fermi_level_per_eV_per_atom": 0.29, "unenhanced_sommerfeld_coefficient_mJ_per_K2_per_mol_of_atoms": 0.67, "density_g_per_cm3": 7.07, "volume_Å3_per_atom": 13.49, "magnetic_order": "antiferromagnetic", "kind_of_order_is_decided_in_this_method": true, "net_moment_μB_per_formula_unit": 0.0, "dimensions_of_bonding": 3, "is_polar": false, "nearest_neighbours_Å": {"Cr–C": 2.02, "V–C": 2.04, "V–In": 2.92}, "neighbours": {"V": "3 C at 2.04 Å, 9 V (3 at 2.70 and 6 at 3.05 Å) and 3 In at 2.92 Å", "Cr": "3 C at 2.02 Å, 9 Cr (3 at 2.66 and 6 at 3.05 Å) and 3 In at 2.94 Å", "In": "3 V at 2.92 Å, 3 Cr at 2.94 Å and 6 In at 3.05 Å [anticuboctahedron]", "C1": "6 V at 2.04 Å [CV₆ octahedron, angles 83 to 97°]", "C2": "6 Cr at 2.02 Å [CCr₆ octahedron, angles 82 to 98°]"}, "lowest_mixture_of_other_formulas": [{"formula": "V6C5", "space_group": "P3_112", "share_of_atoms": 0.458, "formation_energy_eV_per_atom": -0.662, "structure_is_from": "the Materials Project"}, {"formula": "In", "share_of_atoms": 0.25}, {"formula": "Cr", "share_of_atoms": 0.188}, {"formula": "Cr3C2", "space_group": "Pnma", "share_of_atoms": 0.104, "formation_energy_eV_per_atom": -0.004, "structure_is_from": "the Materials Project"}], "energy_above_that_mixture_meV_per_atom": 71}, "structure": {"cell": {"a": 3.05, "c": 13.397}, "sites": [["V", "2d", "1/3", "2/3", 0.0764], ["Cr", "2d", "1/3", "2/3", 0.4258], ["In", "2d", "1/3", "2/3", 0.7497], ["C", "1a", 0, 0, 0], ["C", "1b", 0, 0, 0.5]], "relaxed_in": "r²SCAN", "before_relaxation": {"source": "a calculated one from the Open Quantum Materials Database", "space_group": "P-3m1", "cell": {"a": 3.003, "c": 13.331}, "sites": [["V", "2d", "1/3", "2/3", 0.0792], ["Cr", "2d", "1/3", "2/3", 0.4262], ["In", "2d", "1/3", "2/3", 0.7444], ["C", "1a", 0, 0, 0], ["C", "1b", 0, 0, 0.5]]}}, "notes_on_the_results": {"notes": ["Through its 3 C, V shares edges with 3 V, and corners with 9 V (V–C–V 97 to 180°). Through its 3 C, Cr shares edges with 3 Cr, and corners with 9 Cr (Cr–C–Cr 98 to 180°). That count leaves out In.", "The formation energy is relative to bcc V, antiferromagnetic bcc Cr, tetragonal In and graphite.", "Its electrons could fill whole bands, but these overlap the next by at least 0.78 eV."]}, "run_times": {"relaxation_and_ground_state": ["The learned potential PET-OMat, first guess at the structure, which DFT may not use (8 atoms): 11 s on 4 vCPUs (AMD EPYC).", "r²SCAN single point, 9 runs: from 7 s (8 atoms, 432 k-points, light settings) to 30 s (16 atoms, 144 k-points, spin-polarised, light settings) on 4 vCPUs (Intel Xeon), summing to 2.5 min.", "r²SCAN single point, 14 runs (spin-polarised): from 8 s (16 atoms, 225 k-points, light settings) to 2.4 min (16 atoms, 288 k-points, light settings) on 16 vCPUs, summing to 8.2 min.", "r²SCAN relaxation, 7 runs (spin-polarised): from 15 s (8 atoms, 432 k-points, 6 steps) to 2.9 min (32 atoms, 100 k-points, 10 steps) on 16 vCPUs (Intel Xeon), summing to 6.5 min.", "r²SCAN single point with band energies (16 atoms, 512 k-points, bands at 102 k-points, spin-polarised): 36 s on 16 vCPUs (Intel Xeon).", "Together these used 4.3 vCPU-hours."]}}